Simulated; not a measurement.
{"formula": "Mg3WO6", "space_group": "R-3", "property": "point defect", "of": {"defect": "interstitial O"}, "method": {"name": "HSE06 supercell at one k-point, with the atoms held where r²SCAN left them after a search in PBEsol, and corrected for its size", "program": "VASP 6.6.1, with our DFT code for the band gap and the permittivities, and pydefect 0.10.1 for the correction"}, "notes": ["Charges from +2 to −2 were calculated, in a supercell of 80 atoms whose images lie 10.2 Å apart. There, at one mean-value k-point, away from Γ, VASP relaxed 16 defect structures with PBEsol, and then, with r²SCAN, the best at each charge that the defect held. A relaxation stops, often at its first step in the second functional, once it is predicted to gain under 4 meV more in the first or 8 meV in the second, and that gain is counted. One that runs out of steps may have up to 50 meV left. The size correction (after Kumagai and Oba) uses a static permittivity of 15 to 22 by axis.", "Each charge's spin was chosen at a k-point that splits degenerate levels, and in PBEsol unless another came close there, so a higher one may be the true one. Only its likeliest places were calculated, so a lower one may have been missed. Only the nearest neighbours are listed, so longer bonds may be left out.", "The remaining notes are on the crystal's structure and ground state.", "In a wide-gap oxide of Ti, V, Nb, Ta, Mo or W, the gap in r²SCAN is typically 0 to 15% below the measured edge of absorption, by our tests.", "With spin–orbit coupling a gap in r²SCAN is usually too narrow, so it needn't be nearer the real one than the gap without."], "caution": "Some of these results are doubtful; see the notes after them.", "structure": {"cell": {"a": 8.619, "c": 10.155}, "sites": [["Mg", "18f", 0.0423, 0.2698, 0.2075], ["W", "3a", 0, 0, 0], ["W", "3b", 0, 0, 0.5], ["O", "18f", 0.0211, 0.1862, 0.8859], ["O", "18f", 0.0248, 0.1979, 0.3974]], "relaxed_in": "r²SCAN", "starting_structure": "a calculated one from the Alexandria database"}, "values": {"host_band_gap_eV": 4.81, "stable_charges": [2, 1, 0, -2], "transition_levels": [{"charges": "+2/+1", "above_valence_band_eV": 0.97, "below_conduction_band_eV": 3.84}, {"charges": "+1/0", "above_valence_band_eV": 1.44, "below_conduction_band_eV": 3.36}, {"charges": "0/-2", "above_valence_band_eV": 2.76, "below_conduction_band_eV": 2.04}]}, "ground_state": {"method": "r²SCAN", "program": "our DFT code", "energy_above_hull_meV_per_atom": 33, "magnetic_order": "none"}, "notes_on_the_results": {"notes": ["VASP then ran HSE06 on six of the defect's structures and on the perfect cell, with the atoms held. Those are the states that were stable in r²SCAN or might become so, and the hybrid hasn't tested any other charge. The valence-band top is the perfect cell's highest level, moved by r²SCAN's step from its k-point to the true top, and the gap of 4.8 eV is HSE06's by our DFT code. These values leave out spin–orbit coupling, which narrows the ground state's gap by 0.10 eV.", "As the Fermi level rises through the gap, the defect's charge goes from +2 to +1, then 0, then −2. (+2/+1) lies 0.97 eV above the valence-band top and 3.84 eV below the conduction-band bottom. (+1/0) lies 1.44 eV above the valence-band top and 3.36 eV below the conduction-band bottom. (0/−2) lies 2.76 eV above the valence-band top and 2.04 eV below the conduction-band bottom. It takes more than one electron at once (negative U), and there the charge −1 lies 0.62 eV higher.", "Counting from the valence-band top, the study from r²SCAN's energies, in the same gap, has (+2/+1) at 0.86 eV; (+1/0) at 1.41 eV; (0/−2) at 2.73 eV.", "At a charge of −2, it has 1 W at 1.91 Å and 3 Mg at 2.05 Å. At a charge of 0, it has 1 O at 1.48 Å. At a charge of +1, with one unpaired electron and 85% of the atoms' spin on two O, it has 1 O at 1.34 Å, and one O atom has moved 0.8 Å away from it. At a charge of +2, it has 2 O at 1.48 Å.", "At a charge of +2, HSE06 leaves a force of 1.5 eV/Å, net of any in the perfect cell, on an atom, so that state might gain up to some tenths of an eV by relaxing.", "In the study in r²SCAN, the last hole at a charge of +2 is bound hardly more deeply, if at all, than one that traps itself in the perfect crystal, which gains 1.02 eV with its self-interaction avoided. So it may belong or pass to the host, and that charge may not be stable. In such a compound of W, HSE06's gap may be too wide as well as too narrow, and the levels' depths err with it."], "on_the_method": {"known_error": "This sort of defect wasn't checked systematically, but donors' levels deeper than 0.1 eV were 0.3 eV from measured ones on average, and anion vacancies' 0.5 eV."}}, "run_times": {"this_property": ["Our DFT code, r²SCAN single point (20 atoms, 54 k-points): 12 s on 4 vCPUs (AMD EPYC).", "Our DFT code, HSE06 single point with band energies (20 atoms, 3×3×3 k-mesh, bands at 5 k-points): 60 s on 16 vCPUs (AMD EPYC).", "Our DFT code, r²SCAN single point with band energies (20 atoms, 108 k-points, bands at 4 k-points): 12 s on 4 vCPUs (AMD EPYC).", "Our DFT code, r²SCAN DFPT Γ-point phonons, permittivity and Born charges with their ground state (20 atoms, 54 k-points, further k-points of its own for the field's response): 34 s on 16 vCPUs (AMD EPYC).", "pydefect, finite-size charge corrections, 27 runs: 2 to 4 s each on 4 vCPUs, summing to 62 s.", "Its runs, timed or not, include those on the perfect crystal, and the semilocal search for the defect's structures."]}}